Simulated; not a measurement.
{"formula": "TlCoUSe3", "space_group": "Cmcm", "property": "magnetic ground state among collinear orders", "method": {"name": "r²SCAN+rVV10", "program": "dft", "known_error": "On compounds of Ce, Yb and the actinides in our tests, it told rightly whether a magnet has a net moment or is an antiferromagnet in 29 of 41, and gave moments to 30 of 43 that have no magnetic order. Its competing phases and elements may have used any of our builds. Put on one zero, their energies agreed within 0.13 meV per atom in nine of ten, but about one magnetic run in fifty ended in another state."}, "notes": ["The moments are spins alone, and a site's is that within a sphere whose radius is about 0.4 of its atom's shortest bond.", "A label such as Se1 counts that element's sites, in the structure's order.", "The values with spin–orbit coupling rest on a further run, with no atom moved and the spins started along c. All the others leave it out. A small change in an actinide's spin doesn't show that the coupling matters little.", "A partly filled 5f shell has several states in r²SCAN, and a calculation can end in one that is up to 0.1 eV per atom above the lowest, with another gap and another ranking of the magnetic orders.", "The moments on uranium are the spins alone, without the orbital moment, which opposes the spin and is usually as large or larger. The real moments on uranium, and their order, may be quite different, or they may vanish.", "r²SCAN puts the filled 5f levels of uranium too high and the empty ones too low, so the real gap may be much wider than r²SCAN's.", "r²SCAN puts the magnetic metals Cr, Fe and Co too low in energy beside many of their compounds, so this crystal's energy above the hull may be too high."], "caution": "Some of these results are doubtful; see the notes after them.", "structure": {"cell": {"a": 4.01, "b": 14.476, "c": 10.674}, "sites": [["Tl", "4c", 0, 0.2572, 0.25], ["Co", "4c", 0, 0.5438, 0.25], ["U", "4a", 0, 0, 0], ["Se", "4c", 0, 0.9389, 0.25], ["Se", "8f", 0, 0.3663, 0.5611]], "relaxed_in": "r²SCAN+rVV10", "starting_structure": "a calculated one from the Alexandria database"}, "values": {"magnetic_order": "antiferromagnetic", "kind_of_order_is_decided_in_this_method": true, "net_moment_μB_per_formula_unit": 0.0, "site_moments_μB": {"Co": [1.88, -1.88], "U": [2.01, -2.01], "Se1": [0.04, -0.04]}, "with_spin_orbit": {"sizes_of_spin_moments_μB": {"Co": 1.87, "U": 1.87}}, "without_it_on_the_same_k_points": {"sizes_of_spin_moments_μB": {"Co": 1.88, "U": 2.01}}, "list_of_orders": [{"order": "the ground state's order (spins opposed in half of the Co–U pairs at 3.40 Å, all of the Co–Co pairs at 4.01 Å, none of the U–U pairs at 5.34 Å, all of the Co–Co pairs at 5.50 Å and all of the Co–U pairs at 7.09 Å)", "energy_meV_per_magnetic_atom": -15.4}, {"order": "spins opposed in half of the Co–U pairs at 3.40 Å, all of the Co–Co pairs at 4.01 Å, none of the U–U pairs at 5.34 Å, all of the Co–Co pairs at 5.50 Å and none of the Co–U pairs at 7.09 Å", "energy_meV_per_magnetic_atom": -14.9}, {"order": "Co opposed to U (spins opposed in all of the Co–U pairs at 3.40 Å, none of the Co–Co pairs at 4.01 Å, none of the U–U pairs at 5.34 Å, none of the Co–Co pairs at 5.50 Å and all of the Co–U pairs at 7.09 Å)", "energy_meV_per_magnetic_atom": -13.5}, {"order": "spins opposed in half of the Co–U pairs at 3.40 Å, all of the Co–Co pairs at 4.01 Å, all of the U–U pairs at 5.34 Å, none of the Co–Co pairs at 5.50 Å and half of the Co–U pairs at 7.09 Å", "energy_meV_per_magnetic_atom": -9.5}, {"order": "parallel spins", "energy_meV_per_magnetic_atom": 0}]}, "ground_state": {"method": "r²SCAN+rVV10", "program": "dft", "energy_above_hull_meV_per_atom": 8}, "notes_on_the_results": {"notes": ["By their coarse meshes of k-points, the list's energies can be several meV off.", "Spins are opposed in half of the Co–U pairs at 3.40 Å and in all of the Co–Co pairs at 4.01 Å. The pairs that Se bridges at over 140° are U–Se–U at 5.34 Å (143°), all parallel.", "This is the lowest state found from 16 collinear starts. The list's distances and energies, per Co or U atom, are from rougher runs with fewer k-points, on the structure relaxed from parallel spins. With the two compared states relaxed and with the full k-points, this state lies 16.5 meV per Co or U atom below parallel spins. The list leaves out further states, from −7.0 up.", "In its magnetic order, a distortion shifts atoms by up to 0.03 Å, which is averaged out in the structure that is given.", "The ground state's band edges weren't searched for again with spin–orbit coupling, so its gap with that may be too wide."]}}